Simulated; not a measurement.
{"kind": "a ferroelectric domain wall's energy and its barrier to moving", "material": "Hf₀.₅Zr₀.₅O₂ (ordered, in planes that alternate along c)", "phase": "the polar orthorhombic phase (Pca2₁), with its long axis a, its polar and spacer layers of oxygen stacked along b, and its polar axis c. Its non-polar parent is taken as the cubic fluorite", "condition": "a bulk crystal strained across its polar axis, by −1% in both directions, with c relaxed, as in a film", "wall": "180° wall on (010), with the tetragonal pattern kept and the polar layers shifted by half a cell", "domains": "B is A under the operation (a,−b,−c) about a cation's site of the cubic fluorite. The tetragonal pattern is the oxygen columns' alternating shift along a.", "route": "As the wall moves, each oxygen stays within its own tetrahedron of cations.", "method": "Plane-wave PAW DFT at 0 K, with no applied field and no zero-point energy, in our DFT code, whose builds are named with the runs below. The main method is r²SCAN+rVV10, on whose forces the structures were relaxed. The periodic cell has 132 sites and two walls, and is 55 Å long. Its first two vectors are the single domain's, and its third was free, under that domain's own stress, so that the energies are enthalpies. The two domains were joined at a plane and relaxed, from 1 start. The learned potential PET-MAD then relaxed 15 shaken or shifted copies of one wall, and found no other low form that passed our tests. The step is a climbing elastic band of 7 images, on which one wall moves by 4.99 Å to its next like place, everywhere at once. PET-MAD relaxed 6 starting paths, and DFT 1 of them, with steps that the potential proposed. For those starts and steps, a rough term for long-range electric fields was added to the potential. All that was done again in r²SCAN and PBEsol, each from its own relaxed crystal. The values in LDA and HSE06 are single points on the main method's structures, stretched to each one's own lattice, which tend to agree better than separate relaxations would. Our DFT code's energies are on a 4×4×1 k-mesh through Γ, where the relaxations had it shifted, at a cutoff of 540 eV (510 in HSE06). Its search for lower electronic states was on for each of those points, which were closed shells, without spin. A real wall moves far more easily, by small nuclei and with the help of heat.", "numerical_checks": "In a few early wurtzites and PbTiO₃, VASP's wall energies and barriers on the same structures lay within 3% of these. In 19 walls a search three times as wide changed no energy by over 0.1%, and lowered no barrier by over 3.4 mJ/m² (7%). In short cells of 17 wurtzites and PbTiO₃ the RPA's wall energies lay 3 to 14% over r²SCAN's, and its barriers within 9%. In AgI, CuI and CuBr its energies were 25 to 290% higher, and its barriers up to 41%. In nine fluorites its energies lay within 3%, but for the Pbca wall's, which were about 10 mJ/m² (35 to 71%) lower, and its barriers were up to 54% higher. In longer cells GaN's values moved by under 1%, and the energy and barrier of PbTiO₃'s 90° wall by 1.5 and 11%.", "series": ["The 180° wall on (010), with the tetragonal pattern kept and the polar layers shifted by half a cell, moving so that each oxygen stays within its own tetrahedron of cations, in bulk Hf₀.₅Zr₀.₅O₂ (ordered, in planes that alternate along c) that is strained across its polar axis, changing the biaxial strain"], "lab_check": "No measured wall energy, barrier or binding energy was found for HfO₂ or ZrO₂, so these values are unchecked. Of the first twelve 180° walls calculated in Hf₀.₅Zr₀.₅O₂, the main method's lowest is the one that is locally Pbca, which is the one that has been imaged (PMC8814215). That is a weak test, since earlier calculations agree. A preprint's line scans find more La at two of HfO₂'s walls than in the domains (arXiv:2603.15041), and our mark, set beforehand, was that La paired with a vacancy binds by over 0.05 eV at more than half of the walls. It does so at four of the six that were calculated, one of them by only 0.07 eV, and the other two give no binding, since the vacancy hops. That too is weak, as it tests only a sign, and our rule for telling a hop was settled after those runs.", "wall_energy_mJ_per_m2": {"r²SCAN+rVV10": 362.1, "r²SCAN": 342.8, "PBEsol": 336.0, "LDA": 348.8, "HSE06": 326.4}, "barrier_to_one_step_mJ_per_m2": {"r²SCAN+rVV10": 90.1, "r²SCAN": 92.2, "PBEsol": 85.7, "LDA": 72.2, "HSE06": 87.6}, "agreement": "The methods agree on the sign of the wall's energy, and span 10% of the largest value. The methods agree on the sign of the barrier, and span 22% of the largest value.", "frame": "The wall lies in the xy plane, with the domain A above it and B below, and a step moves it upwards, so that B grows. From the non-polar parent, A's cations are shifted against its anions towards +x, and B's towards −x, and at a 90° wall both towards +z as well. A row is a line of atoms along x.", "in_r²SCAN+rVV10": {"single_domain": {"lattice_Å": {"a": 5.198, "b": 4.989, "c": 5.096}, "tensile_stress_GPa": {"a": -5.0, "b": -4.9, "c": 0.0}, "change_of_polarisation_as_the_wall_passes_by_Berry_phases_µC_per_cm2": 114.2}, "expansion_across_the_wall_pm": 8, "offset_of_A's_cation_lattice_from_B's_along_x_and_y_pm": [-2, 0], "rows_across_the_wall": {"columns": "element, height above the wall (Å), shift along x (Å) from the middle of its four cations in the cubic parent", "rows": ["O -8.7 0.573", "O -8.7 0.579", "O -6.2 0.010", "O -6.2 0.009", "O -3.7 0.457", "O -3.7 0.518", "O -1.2 0.062", "O -1.2 -0.047", "O 1.3 -0.062", "O 1.3 0.047", "O 3.7 -0.457", "O 3.7 -0.519", "O 6.2 -0.010", "O 6.2 -0.009", "O 8.7 -0.574", "O 8.7 -0.581"]}, "bonds_and_charges": {"about": "An ion's neighbours are the counter-ions within 1.27 times the mean of its three shortest bonds.", "in_a_domain": {"Hf": {"ions_by_number_of_neighbours": {"7": 2}, "shortest_mean_longest_bond_Å": [2.023, 2.135, 2.217], "least_and_most_Bader_charge": [2.73, 2.73]}, "Zr": {"ions_by_number_of_neighbours": {"7": 2}, "shortest_mean_longest_bond_Å": [2.023, 2.15, 2.232], "least_and_most_Bader_charge": [2.69, 2.69]}, "O": {"least_and_most_Bader_charge": [-1.36, -1.34]}}, "within_2.9_Å_of_the_wall": {"Hf": {"ions_by_number_of_neighbours": {"7": 2, "8": 1}, "shortest_mean_longest_bond_Å": [2.022, 2.169, 2.377], "least_and_most_Bader_charge": [2.73, 2.74]}, "Zr": {"ions_by_number_of_neighbours": {"7": 2, "8": 1}, "shortest_mean_longest_bond_Å": [2.019, 2.184, 2.376], "least_and_most_Bader_charge": [2.69, 2.7]}, "O": {"least_and_most_Bader_charge": [-1.37, -1.35]}}, "the_same_at_the_top_of_the_step": {"Hf": {"ions_by_number_of_neighbours": {"8": 3}, "shortest_mean_longest_bond_Å": [2.041, 2.218, 2.566], "least_and_most_Bader_charge": [2.73, 2.74]}, "Zr": {"ions_by_number_of_neighbours": {"8": 3}, "shortest_mean_longest_bond_Å": [2.043, 2.226, 2.538], "least_and_most_Bader_charge": [2.69, 2.7]}, "O": {"least_and_most_Bader_charge": [-1.37, -1.34]}}}, "step": {"wall's_area_in_the_cell_Å2": 26.5, "images'_energies_meV": [0, 38, 107, 144, 149, 143, 107, 39, 0], "share_of_the_step's_dipole_by_formal_charges": [0.0, 0.12, 0.26, 0.38, 0.51, 0.63, 0.75, 0.88, 1.0], "furthest_move": "O, by 0.81 Å", "order": "The cell's 4 moving rows go one after another.", "field_that_would_tilt_every_image_below_the_start_to_first_order_MV_per_cm": 4.4}}, "in_r²SCAN": {"lattice_Å": {"a": 5.213, "b": 5.0, "c": 5.11}, "tensile_stress_GPa": {"a": -4.8, "b": -4.8, "c": 0.0}, "change_of_polarisation_as_the_wall_passes_by_Berry_phases_µC_per_cm2": 110.7}, "in_PBEsol": {"lattice_Å": {"a": 5.19, "b": 4.983, "c": 5.09}, "tensile_stress_GPa": {"a": -4.8, "b": -4.7, "c": 0.0}, "change_of_polarisation_as_the_wall_passes_by_Berry_phases_µC_per_cm2": 115.0}, "band_edges": {"about": "On the k-mesh, with the potentials lined up in the middles of the domains.", "r²SCAN+rVV10": {"gap_of_a_single_domain_eV": 4.528, "gap_of_the_cell_with_walls_eV": 4.474, "shifts_of_its_valence_and_conduction_edges_eV": [0.06, 0.01]}, "HSE06": {"gap_of_a_single_domain_eV": 5.645, "gap_of_the_cell_with_walls_eV": 5.586, "shifts_of_its_valence_and_conduction_edges_eV": [0.07, 0.01]}}, "structure_in_r²SCAN+rVV10": {"about": "The atoms within 5.5 Å of the plane where the domains were joined, in Å.", "cell": [[5.096, 0.0, 0.0], [0.0, 5.198, 0.0], [0.001, -0.001, 55.041]], "atoms": ["Hf 0.008 0.153 -5.105", "Zr 2.558 2.448 -5.094", "O 1.770 0.712 -4.079", "O 4.323 1.826 -4.040", "O 1.829 3.296 -3.438", "O 4.386 4.442 -3.467", "Hf 0.068 2.724 -2.435", "Zr 2.627 -0.115 -2.448", "O 1.366 1.474 -1.315", "O 3.928 1.133 -1.303", "O 1.257 4.139 -1.197", "O 3.820 3.674 -1.187", "Hf 0.001 0.048 0.009", "Zr 2.550 2.551 0.008", "O 1.170 1.132 1.320", "O 3.732 1.472 1.330", "O 1.279 3.673 1.203", "O 3.842 4.137 1.213", "Hf -0.066 2.722 2.450", "Zr 2.471 -0.117 2.465", "O 0.775 1.824 4.056", "O 3.329 0.710 4.096", "O 0.712 4.440 3.483", "O 3.268 3.294 3.453", "Hf -0.005 0.151 5.121", "Zr 2.541 2.446 5.111"]}, "run_times": ["r²SCAN+rVV10 relaxation of the unit cell in our DFT code, with starts or steps proposed by the learned potential PET-MAD, and its Berry phases, 2 runs (12 atoms): 55 to 88 s each on 8 vCPUs (AMD EPYC).", "r²SCAN+rVV10 relaxations and elastic bands of a clean wall in our DFT code, with starts or steps proposed by the learned potential PET-MAD and a rough term for long-range fields (132 atoms): 3,774 s on 16 vCPUs (AMD EPYC).", "r²SCAN+rVV10 single points in our DFT code, with a search for lower electronic states (132 atoms): 1,196 s on 16 vCPUs (AMD EPYC).", "LDA relaxation of the unit cell in our DFT code, with starts or steps proposed by the learned potential PET-MAD, and its Berry phases, 2 runs (12 atoms): 55 to 106 s each on 8 vCPUs (AMD EPYC).", "LDA single points in our DFT code, with a search for lower electronic states (132 atoms): 277 s on 16 vCPUs (AMD EPYC).", "HSE06 relaxation of the unit cell in our DFT code, with starts or steps proposed by the learned potential PET-MAD, 2 runs (12 atoms): 60 to 95 s each on 8 vCPUs (AMD EPYC).", "HSE06 single points in our DFT code, with a search for lower electronic states (132 atoms): 131 s on one H200.", "r²SCAN relaxation of the unit cell in our DFT code, with starts or steps proposed by the learned potential PET-MAD, and its Berry phases, 2 runs (12 atoms): 61 to 98 s each on 8 vCPUs (AMD EPYC).", "r²SCAN relaxations and elastic bands of a clean wall in our DFT code, with starts or steps proposed by the learned potential PET-MAD and a rough term for long-range fields (132 atoms): 3,383 s on 16 vCPUs (AMD EPYC).", "r²SCAN single points in our DFT code, with a search for lower electronic states (132 atoms): 787 s on 16 vCPUs (AMD EPYC).", "PBEsol relaxation of the unit cell in our DFT code, with starts or steps proposed by the learned potential PET-MAD, and its Berry phases, 2 runs (12 atoms): 62 to 103 s each on 8 vCPUs (AMD EPYC).", "PBEsol relaxations and elastic bands of a clean wall in our DFT code, with starts or steps proposed by the learned potential PET-MAD and a rough term for long-range fields (132 atoms): 3,687 s on 16 vCPUs (AMD EPYC).", "PBEsol single points in our DFT code, with a search for lower electronic states (132 atoms): 264 s on 16 vCPUs (AMD EPYC)."]}